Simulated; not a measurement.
{"material": "amorphous SiO₂/largely crystalline HfO₂ with an oxide layer of 50% Mg and 50% U", "family": "dipole layers between amorphous silica and largely crystalline hafnia", "design": {"dopant": "U", "codopant": "Mg", "share": 50}, "added_cations_1e14_per_cm2": {"Mg": 3.63, "U": 3.63}, "method": "Learned potentials made this structure. NEP89 quenched the two films, and PET-MAD relaxed them, and then, with every mass set to 25 u, melted the middle of the stack at 5000 K, held it at 3200 K for 4.5 ps, cooled it to 1400 K in 9 ps and then to 100 K, and relaxed it. r²SCAN at 500 eV (PAW, Γ point, dipole correction) then relaxed it for up to 12 steps, towards 0.12 eV/Å. Atoms tagged 0 stayed where the potentials put them, and those tagged 2 moved as one body. The undoped stacks' and crystalline oxides' values were calculated beforehand in the DFT code, with the same PAW files. A threshold shift is the vacuum step of a blank, which is the same stack with a layer of HfO₂, less this stack's.", "check_against_measurements": "This method missed its check: for six elements, differences between mean shifts were 0.32 V off, where 0.25 was allowed and predicting no change gives 0.44. That supports a large change's direction, and not its size. The other quantities are unchecked. No measured shift was compared for U.", "limits": "There is no silicon channel, gate metal or fixed charge, and the layer was put at the interface by hand. The potentials have no explicit long-range electrostatics. PET-MAD's energies favour large dipoles more than r²SCAN's do, so it probably exaggerates differences between layers. The slab's free faces can set its gap. The melt's height is fixed by an assumed volume for each oxide, which the added thickness mostly repeats.", "note": "This is one small glass. Its step scatters from glass to glass by 0.6 to 1.2 V, depending on the layer, so only the mean of many is a prediction. A state's shares are as the DFT code divides it among the atoms, and another division would give other shares.", "zero_of_the_shifts": "The blank only adds HfO₂ to HfO₂, which should shift nothing, yet its vacuum step lies 0.26 ± 0.05 V from that of the stack with no layer, for an unknown cause. So the zero of these shifts is unsure by about that much, and those from the blank were mostly more negative than the measured ones.", "threshold_shift_of_all_cells_V": {"mean": -0.366, "standard_error": 0.068, "cells": 126, "mean_from_the_stack_with_no_layer": -0.092}, "r2SCAN": {"vacuum_step_hafnia_less_silica_eV": -1.395, "slab_gap_eV": 1.632, "highest_filled_state_shares": {"Si": 0.04, "O": 0.94, "Hf": 0.0, "Mg": 0.02, "U": 0.0}, "lowest_empty_state_shares": {"Si": 0.0, "O": 0.09, "Hf": 0.0, "Mg": 0.0, "U": 0.91}, "threshold_shift_V": -0.001, "largest_force_left_eV_per_angstrom": 0.669, "dopants": {"Mg": {"effective_coordination_number": 4.24, "oxygen_bond_angstrom": 2.004, "share_of_its_oxygens_on_Si": 0.29, "share_of_its_oxygens_on_Hf": 0.53}, "U": {"effective_coordination_number": 4.48, "oxygen_bond_angstrom": 2.015, "share_of_its_oxygens_on_Si": 0.17, "share_of_its_oxygens_on_Hf": 0.5}}, "Si_O_Si_bridges": 44, "oxygens_on_one_Si": 8, "O_O_bonds": 0}, "structure_from_the_learned_potentials": {"cell_angstrom": [10.5, 10.5, 29.0], "elements": "Si O O Si O O O O O O O O O O Si O O O O Si O Si O Si O O O Si O O Si O Si Si O O O O O Si O O Si Si Si Si Si O O O O O O Si Si O O O Si Si Si Si O O O O O O Si Si O O O O Hf O O Hf Hf O O Hf O O O O O Hf Hf O O Hf Hf O O Hf O O O O O Hf O O O Hf Hf Hf O O Hf O O O Hf O O O O O O O O Hf O Hf Hf Hf Hf O O O O O O O O Hf Hf Hf Hf O O O O O Mg Mg O O Mg O O O O O O O U O Mg O O O U U U O", "tags": "100111110011010010000000101011011001100100010100000110010011110011111001221221222221111112221121211121212221121212221122112211212111221212221111111111111111111111111111", "positions_angstrom": [[5.589, 5.414, 9.796], [6.033, 1.217, 6.162], [3.886, 8.082, 8.478], [3.339, 4.385, 11.832], [1.006, 1.265, 11.674], [0.12, 6.816, 11.543], [10.01, 0.598, 9.685], [6.915, 4.564, 10.248], [4.447, 2.524, 7.889], [1.002, 2.716, 5.125], [3.08, 2.78, 12.274], [6.218, 0.71, 11.925], [8.086, 0.843, 7.848], [1.511, 7.985, 9.644], [3.244, 1.565, 8.418], [6.092, 9.52, 7.694], [1.79, 4.852, 11.569], [9.304, 9.105, 7.897], [6.905, 5.936, 5.891], [1.547, 9.244, 5.729], [5.449, 5.414, 8.141], [9.769, 4.477, 8.358], [0.288, 3.91, 7.258], [2.596, 6.413, 5.852], [6.897, 2.67, 16.916], [10.462, 9.365, 5.45], [8.005, 9.59, 10.055], [6.982, 0.121, 6.864], [6.363, 4.855, 14.653], [4.271, 4.669, 10.539], [2.14, 1.703, 5.74], [9.462, 4.539, 11.514], [4.824, 4.37, 14.569], [4.805, 9.402, 8.665], [7.857, 9.764, 5.796], [8.957, 3.386, 9.236], [2.337, 8.173, 12.176], [8.753, 5.523, 7.668], [1.642, 5.239, 5.254], [2.541, 1.59, 11.296], [5.622, 3.816, 5.989], [9.032, 7.354, 5.833], [8.516, 5.862, 6.104], [7.586, 1.332, 12.519], [4.952, 2.414, 6.338], [10.238, 0.334, 11.259], [9.152, 8.893, 6.262], [4.192, 6.049, 5.832], [2.104, 0.169, 5.188], [2.278, 7.878, 5.147], [9.487, 4.816, 5.243], [2.637, 2.132, 9.785], [0.11, 9.298, 11.612], [5.515, 5.344, 6.505], [2.284, 7.912, 8.229], [5.377, 9.513, 10.164], [2.138, 6.531, 7.407], [2.01, 1.713, 7.376], [8.806, 10.284, 8.905], [1.09, 8.063, 11.2], [0.315, 5.3, 11.022], [8.259, 3.806, 10.657], [3.814, 0.082, 8.256], [1.738, 9.137, 7.333], [0.258, 5.248, 9.41], [7.822, 2.625, 11.623], [4.106, 5.058, 15.877], [3.592, 0.38, 11.27], [5.02, 10.207, 11.588], [0.465, 4.179, 5.668], [3.65, 2.209, 5.39], [7.487, 8.059, 15.322], [7.121, 10.134, 23.808], [1.873, 3.123, 23.826], [7.757, 8.732, 19.773], [1.873, 10.128, 23.814], [4.316, 6.62, 23.875], [1.187, 8.6, 19.579], [5.746, 3.124, 22.334], [9.56, 3.127, 23.872], [7.12, 3.131, 23.802], [0.5, 10.129, 22.342], [9.562, 6.631, 23.866], [1.261, 7.471, 17.742], [8.956, 3.301, 15.459], [8.327, 2.884, 19.494], [9.864, 1.705, 17.386], [7.171, 4.802, 19.781], [9.993, 6.407, 18.383], [1.873, 6.631, 23.824], [4.317, 3.118, 23.87], [0.502, 3.13, 22.351], [1.961, 4.639, 19.786], [6.473, 5.207, 17.924], [9.886, 4.878, 22.056], [8.245, 1.346, 15.907], [1.909, 8.376, 21.862], [0.441, 10.356, 20.255], [5.943, 3.195, 20.296], [3.229, 3.174, 20.013], [7.157, 8.378, 21.857], [0.14, 3.756, 16.415], [9.884, 8.38, 22.05], [5.912, 6.386, 20.297], [1.912, 4.881, 21.869], [8.415, 8.379, 23.439], [3.165, 1.371, 23.447], [6.695, 1.432, 19.638], [0.63, 4.627, 18.236], [7.159, 4.886, 21.853], [3.179, 1.285, 19.746], [4.316, 10.121, 23.872], [4.378, 7.56, 17.064], [9.562, 10.129, 23.865], [8.412, 1.378, 23.436], [7.156, 1.379, 21.85], [8.381, 0.208, 19.417], [3.321, 1.082, 16.42], [9.885, 1.382, 22.052], [4.629, 1.372, 22.051], [4.657, 2.792, 14.858], [6.11, 10.069, 20.297], [4.634, 4.875, 22.059], [3.165, 8.37, 23.448], [8.548, 6.295, 19.704], [6.092, 8.812, 16.417], [8.412, 4.878, 23.439], [9.941, 1.646, 19.439], [5.747, 10.124, 22.34], [0.498, 3.141, 20.32], [0.037, 7.851, 14.491], [0.852, 6.559, 20.17], [1.909, 1.383, 21.862], [4.633, 8.372, 22.057], [9.726, 8.432, 18.92], [7.122, 6.63, 23.818], [4.928, 9.06, 12.676], [0.503, 6.629, 22.347], [5.752, 6.625, 22.344], [3.168, 4.872, 23.452], [7.404, 4.491, 16.282], [6.674, 8.19, 18.274], [4.571, 9.502, 15.318], [3.106, 7.204, 14.638], [1.362, 5.223, 15.761], [2.511, 9.861, 18.74], [5.172, 6.598, 18.572], [2.912, 2.111, 14.457], [4.063, 4.877, 13.202], [2.741, 0.354, 13.661], [6.943, 8.234, 10.77], [9.366, 10.264, 15.275], [5.802, 6.865, 10.325], [7.436, 1.47, 14.094], [3.261, 5.697, 18.608], [8.999, 0.492, 12.319], [1.258, 2.335, 15.542], [9.139, 5.45, 16.832], [2.767, 6.398, 16.616], [1.62, 1.735, 18.476], [5.2, 1.656, 16.612], [6.71, 0.182, 16.654], [1.665, 9.472, 15.763], [4.852, 1.312, 18.698], [1.542, 0.496, 16.857], [9.017, 8.679, 13.932], [3.168, 9.018, 13.95], [7.771, 8.322, 12.594]]}, "structure_after_r2SCAN": {"cell_angstrom": [10.5, 10.5, 29.0], "elements": "Si O O Si O O O O O O O O O O Si O O O O Si O Si O Si O O O Si O O Si O Si Si O O O O O Si O O Si Si Si Si Si O O O O O O Si Si O O O Si Si Si Si O O O O O O Si Si O O O O Hf O O Hf Hf O O Hf O O O O O Hf Hf O O Hf Hf O O Hf O O O O O Hf O O O Hf Hf Hf O O Hf O O O Hf O O O O O O O O Hf O Hf Hf Hf Hf O O O O O O O O Hf Hf Hf Hf O O O O O Mg Mg O O Mg O O O O O O O U O Mg O O O U U U O", "tags": "100111110011010010000000101011011001100100010100000110010011110011111001221221222221111112221121211121212221121212221122112211212111221212221111111111111111111111111111", "positions_angstrom": [[5.622, 5.477, 9.782], [6.033, 1.217, 6.162], [3.886, 8.082, 8.478], [3.322, 4.504, 11.816], [1.012, 1.387, 11.628], [0.174, 6.907, 11.552], [10.076, 0.628, 9.581], [6.888, 4.555, 10.257], [4.447, 2.524, 7.889], [1.002, 2.716, 5.125], [3.08, 2.892, 12.279], [6.255, 0.831, 11.855], [8.086, 0.843, 7.848], [1.531, 8.015, 9.647], [3.244, 1.565, 8.418], [6.092, 9.52, 7.694], [1.774, 4.915, 11.531], [9.304, 9.105, 7.897], [6.905, 5.936, 5.891], [1.547, 9.244, 5.729], [5.449, 5.414, 8.141], [9.769, 4.477, 8.358], [0.288, 3.91, 7.258], [2.596, 6.413, 5.852], [6.815, 2.812, 16.872], [10.462, 9.365, 5.45], [8.027, 9.678, 10.074], [6.982, 0.121, 6.864], [6.194, 5.15, 14.735], [4.28, 4.798, 10.555], [2.14, 1.703, 5.74], [9.444, 4.684, 11.524], [4.704, 4.536, 14.6], [4.805, 9.402, 8.665], [7.857, 9.764, 5.796], [8.976, 3.413, 9.308], [2.42, 8.313, 12.139], [8.753, 5.523, 7.668], [1.642, 5.239, 5.254], [2.561, 1.679, 11.323], [5.622, 3.816, 5.989], [9.032, 7.354, 5.833], [8.516, 5.862, 6.104], [7.628, 1.381, 12.499], [4.952, 2.414, 6.338], [10.301, 0.419, 11.152], [9.152, 8.893, 6.262], [4.192, 6.049, 5.832], [2.104, 0.169, 5.188], [2.278, 7.878, 5.147], [9.487, 4.816, 5.243], [2.716, 2.139, 9.806], [0.175, 9.406, 11.556], [5.515, 5.344, 6.505], [2.284, 7.912, 8.229], [5.334, 9.572, 10.189], [2.138, 6.531, 7.407], [2.01, 1.713, 7.376], [8.827, 10.301, 8.883], [1.14, 8.146, 11.204], [0.306, 5.402, 10.996], [8.259, 3.884, 10.71], [3.814, 0.082, 8.256], [1.738, 9.137, 7.333], [0.242, 5.302, 9.392], [7.842, 2.8, 11.822], [3.848, 5.099, 15.887], [3.583, 0.454, 11.51], [5.052, 10.288, 11.613], [0.465, 4.179, 5.668], [3.65, 2.209, 5.39], [7.655, 8.501, 15.302], [7.073, 10.258, 23.767], [1.826, 3.247, 23.784], [7.703, 8.889, 19.74], [1.826, 10.252, 23.772], [4.269, 6.744, 23.834], [1.16, 8.744, 19.578], [5.698, 3.247, 22.293], [9.513, 3.251, 23.83], [7.073, 3.255, 23.761], [0.453, 10.253, 22.301], [9.515, 6.754, 23.824], [1.179, 7.609, 17.717], [8.828, 3.454, 15.371], [8.26, 3.019, 19.445], [9.792, 2.039, 17.343], [7.087, 4.908, 19.756], [9.927, 6.546, 18.407], [1.825, 6.754, 23.783], [4.269, 3.242, 23.828], [0.455, 3.254, 22.31], [1.919, 4.771, 19.735], [6.391, 5.337, 17.891], [9.838, 5.002, 22.015], [8.237, 1.544, 15.996], [1.862, 8.5, 21.821], [0.38, 10.476, 20.228], [5.862, 3.304, 20.244], [3.129, 3.268, 19.811], [7.11, 8.502, 21.816], [0.032, 4.039, 16.329], [9.836, 8.503, 22.009], [5.853, 6.526, 20.256], [1.865, 5.005, 21.828], [8.368, 8.502, 23.398], [3.117, 1.495, 23.406], [6.638, 1.557, 19.57], [0.617, 4.769, 18.147], [7.111, 5.01, 21.812], [3.066, 1.344, 19.644], [4.268, 10.245, 23.831], [4.406, 7.675, 16.938], [9.514, 10.252, 23.824], [8.364, 1.502, 23.395], [7.108, 1.503, 21.809], [8.346, 0.345, 19.329], [3.15, 1.275, 16.424], [9.837, 1.506, 22.011], [4.582, 1.496, 22.009], [4.643, 2.931, 14.828], [6.078, 10.19, 20.238], [4.587, 4.998, 22.018], [3.117, 8.494, 23.406], [8.498, 6.36, 19.696], [6.108, 9.009, 16.38], [8.365, 5.002, 23.398], [9.918, 1.785, 19.41], [5.699, 10.248, 22.298], [0.448, 3.294, 20.266], [0.244, 8.396, 14.217], [0.79, 6.678, 20.126], [1.861, 1.507, 21.821], [4.585, 8.496, 22.016], [9.658, 8.542, 18.905], [7.075, 6.754, 23.777], [5.006, 9.179, 12.744], [0.456, 6.753, 22.306], [5.704, 6.748, 22.303], [3.12, 4.996, 23.411], [7.312, 4.652, 16.272], [6.666, 8.322, 18.2], [4.595, 9.788, 15.283], [3.229, 7.381, 14.578], [1.205, 5.55, 15.678], [2.54, 9.91, 18.799], [5.133, 6.78, 18.53], [2.86, 2.332, 14.398], [3.972, 5.01, 13.213], [2.42, 0.497, 13.881], [7.004, 8.311, 10.856], [9.788, 10.599, 15.55], [5.924, 6.931, 10.27], [7.585, 1.152, 14.096], [3.192, 5.933, 18.558], [9.064, 0.617, 12.205], [1.186, 2.597, 15.46], [9.052, 5.597, 16.814], [2.674, 6.626, 16.593], [1.436, 1.684, 18.425], [5.098, 1.747, 16.616], [6.718, 0.346, 16.747], [1.9, 9.46, 15.931], [4.783, 1.409, 18.637], [1.338, 0.667, 16.572], [9.104, 9.198, 13.951], [3.153, 9.188, 13.951], [7.948, 8.514, 12.652]]}, "run_times": ["melt and quench of 2 cells with the learned potential PET-MAD, 64 runs (168 atoms): 2,465 to 4,937 s each on 4 vCPUs (AMD EPYC, Intel Xeon).", "r²SCAN relaxation, 128 runs (168 atoms): 427 to 2,432 s each on 16 vCPUs (AMD EPYC, Intel Xeon).", "HSE06 single point, 4 runs (168 atoms): 837 to 1,033 s each on 16 vCPUs (AMD EPYC)."]}